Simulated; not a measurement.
{"formula": "SrCaF4", "space_group": "R-3m", "property": "band gap under pressure", "method": {"name": "r²SCAN, from cells of slightly less and more volume with the shape and atoms relaxed, at 0 K", "program": "dft", "known_error": "In our tests of r²SCAN on nine mostly stiff crystals without moments, the gap's dE/d ln V was on average 1.0 eV from the measured one and its dE/dP 7 meV per GPa, though a soft crystal's error per GPa can be many times that."}, "notes": ["The remaining notes are on the crystal's structure and ground state.", "The gap of a halide in r²SCAN is typically 25 to 35% too narrow, by our tests."], "values": {"gap_slope_with_pressure_meV_per_GPa": 67.7, "gap_slope_with_log_volume_eV": -5.5, "least_direct_gap_slope_with_log_volume_eV": -5.58, "hydrostatic_bulk_modulus_GPa": 81.2}, "structure": {"cell": {"a": 3.979, "c": 19.408}, "sites": [["Sr", "3a", 0, 0, 0], ["Ca", "3b", 0, 0, 0.5], ["F", "6c", 0, 0, 0.1292], ["F", "6c", 0, 0, 0.3794]], "relaxed_in": "r²SCAN", "starting_structure": "a calculated one from the Alexandria database"}, "ground_state": {"method": "r²SCAN", "program": "dft", "energy_above_hull_meV_per_atom": 15, "band_gap_eV": 7.62, "magnetic_order": "none"}, "notes_on_the_results": {"notes": ["With 2% less and more volume (steps of 0.02 in ln V), and the shape and atoms relaxed, the pressure changes by +1.70 and −1.55 GPa, which is a bulk modulus of 81.2 GPa. Each 1% of volume changes a by 0.34% and c by 0.32%.", "The r²SCAN gap changes by +111 meV when squeezed and by −109 meV when stretched, so dE/d ln V is −5.50 eV and dE/dP is 67.7 meV per GPa.", "The least direct gap changes by +112 meV when squeezed and by −111 meV when stretched, so its dE/d ln V is −5.58 eV and its dE/dP is 68.8 meV per GPa."]}, "run_times": {"this_property": ["r²SCAN relaxation in a fixed cell, 5 runs (6 atoms, 500 k-points): from 8 s (1 step) to 16 s (3 steps) on 4 vCPUs (AMD EPYC), summing to 59 s.", "r²SCAN single point with band energies, 3 runs (6 atoms, 108 k-points): from 6 s (bands at 39 k-points) to 7 s (bands at 46 k-points) on 4 vCPUs (AMD EPYC), summing to 20 s.", "Together these used 5.3 vCPU-minutes."]}}